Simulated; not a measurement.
{"formula": "Zr2Zn2C", "space_group": "R-3m", "property": "relaxed structure and formation energy", "method": {"name": "r²SCAN", "program": "dft", "known_error": "On alloys and other crystals with few anions or none in our tests, it missed measured formation enthalpies by 0.05 eV per atom and volumes by 1.5% on average. Its competing phases and elements may have used any of our builds. Put on one zero, their energies agreed within 0.13 meV per atom in nine of ten, but about one magnetic run in fifty ended in another state."}, "notes": ["The hull is built from a list of measured and predicted phases of these elements, in the same method. Most of those were relaxed by a learned potential and then loosely by DFT, which in a few left the potential's cell as it was.", "In our tests the cohesive energies of 22 transition metals missed by 0.4 eV per atom on average, and a compound carries its elements' errors in proportion.", "The states at the Fermi level are averaged over about 0.1 eV.", "The formation energy is relative to ω-Zr (lower in r²SCAN than its usual form), hcp Zn and graphite.", "Our list of phases has no other structure of this formula, so none was compared."], "structure": {"cell": {"a": 3.303, "c": 26.271}, "sites": [["Zr", "6c", 0, 0, 0.382], ["Zn", "6c", 0, 0, 0.1337], ["C", "3a", 0, 0, 0]], "relaxed_in": "r²SCAN", "before_relaxation": {"source": "a guess, made by putting other elements into a known structure and scaling its cell", "space_group": "R-3m", "cell": {"a": 3.207, "c": 28.256}, "sites": [["Zr", "6c", 0, 0, 0.3754], ["Zn", "6c", 0, 0, 0.1243], ["C", "3a", 0, 0, 0]]}}, "values": {"formation_energy_eV_per_atom": -0.443, "energy_above_hull_meV_per_atom": 185, "cohesive_energy_eV_per_atom": 4.83, "band_gap_eV": 0.0, "states_at_fermi_level_per_eV_per_atom": 0.29, "unenhanced_sommerfeld_coefficient_mJ_per_K2_per_mol_of_atoms": 0.69, "density_g_per_cm3": 6.53, "volume_Å3_per_atom": 16.55, "magnetic_order": "none", "dimensions_of_bonding": 3, "is_polar": false, "nearest_neighbours_Å": {"Zr–C": 2.3, "Zn–Zn": 2.58}, "neighbours": {"Zr": "3 C at 2.30 Å, 3 Zn at 2.94 Å and 9 Zr (3 at 3.19 and 6 at 3.30 Å)", "Zn": "9 Zn (3 at 2.58 and 6 at 3.30 Å) and 3 Zr at 2.94 Å", "C": "6 Zr at 2.30 Å [CZr₆ octahedron]"}, "lowest_mixture_of_other_formulas": [{"formula": "Zr6C5", "space_group": "C2/m", "share_of_atoms": 0.427, "formation_energy_eV_per_atom": -0.975, "structure_is_from": "Alexandria"}, {"formula": "ZrZn2", "space_group": "Fd-3m", "share_of_atoms": 0.394, "formation_energy_eV_per_atom": -0.374, "structure_is_from": "the Materials Project"}, {"formula": "Zr6Zn23C", "space_group": "Fm-3m", "share_of_atoms": 0.179, "formation_energy_eV_per_atom": -0.362, "structure_is_by_analogy": true}], "energy_above_that_mixture_meV_per_atom": 185}, "notes_on_the_results": {"notes": ["DFT reaches this structure both by itself and after a learned potential has taken the relaxation's first steps. No distortion of lower symmetry was looked for, except any that an order of spins or orbitals brings, so the crystal may be unstable against one.", "Through its 3 C, Zr shares edges with 3 Zr, and corners with 9 Zr (Zr–C–Zr 92 to 180°). That count leaves out Zn.", "No lower state came from starting with parallel spins.", "Its electrons could fill whole bands, but these overlap the next by at least 1.84 eV."]}, "run_times": {"relaxation_and_ground_state": ["The learned potential PET-MAD, first guess at the structure, which DFT may not use (5 atoms): 10 s on 4 vCPUs (AMD EPYC).", "r²SCAN single point, 6 runs (5 atoms): from 5 s (432 k-points, light settings) to 10 s (1,250 k-points) on 4 vCPUs (AMD EPYC), summing to 45 s.", "r²SCAN relaxation, 2 runs (5 atoms): 8 s (196 k-points, 6 steps) and 16 s (578 k-points, 7 steps) on 4 vCPUs (AMD EPYC).", "r²SCAN single point with band energies (5 atoms, 675 k-points, bands at 276 k-points): 13 s on 4 vCPUs (AMD EPYC).", "Together these used 6.1 vCPU-minutes."]}}